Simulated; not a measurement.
{"formula": "NiCo2IrSe8", "space_group": "P2/m", "property": "Mössbauer parameters", "of": {"nucleus": "193Ir"}, "method": {"name": "r²SCAN", "program": "dft", "known_error": "These runs use the DFT code's usual PAW data, as the ground state did."}, "notes": ["The hyperfine field rests on the calculated magnetic order, leaves out its orbital and dipolar parts, which can be as large, and isn't given as a value. It has hardly been tested at this nucleus, and may be several times off.", "Spin–orbit coupling is left out, which can move the gradients at and beside Ir. In our tests it moved some heavy elements' by next to nothing, and Bi's in Bi₂Se₃ by over half.", "The gradients are those of the magnetic state, whose order, uneven filling of the orbitals or slight distortion can give a site a gradient or an asymmetry that the structure's symmetry forbids.", "Where the asymmetry is near 1, the signs and Vzz's axis say little.", "The remaining notes are on the crystal's structure and ground state.", "Without a U, r²SCAN can turn an insulating sulfide or selenide with moments into a metal, as r²SCAN did GaV₄S₈ in our tests, though most such metals had no gap in HSE06 either.", "r²SCAN can give a metal moments that are too large, or that the real one lacks, and can choose the wrong order."], "structure": {"cell": {"a": 4.923, "b": 7.447, "c": 5.991, "beta": 89.63}, "sites": [["Ni", "1a", 0, 0, 0], ["Co", "2l", 0.5, 0.2529, 0.5], ["Ir", "1b", 0, 0.5, 0], ["Se", "2m", 0.2024, 0, 0.6173], ["Se", "2n", 0.2062, 0.5, 0.6187], ["Se", "4o", 0.3003, 0.25, 0.125]], "relaxed_in": "r²SCAN", "starting_structure": "a calculated one from the Alexandria database"}, "values": {"sites": {"Ir": {"isomer_shift_mm_per_s": -0.89, "quadrupole_splitting_mm_per_s": 1.22, "Vzz_1e21_V_per_m2": 7.15, "asymmetry": 0.83, "Vzz_axis": "at 25° to its shortest bond (to Se)", "contact_hyperfine_field_T": null}}}, "ground_state": {"method": "r²SCAN", "program": "dft", "energy_above_hull_meV_per_atom": 15, "magnetic_order": "ferrimagnetic"}, "notes_on_the_results": {"notes": ["The parameters are for atoms at rest. Velocities are for the γ ray of 73 keV. The splitting has the sign of eQVzz, for the ground level's tabulated quadrupole moment Q of +751 mb (Stone, IAEA, INDC(NDS)-0833, 2021).", "At Ir the calculation gives a contact hyperfine field of +11.1 T, counted as positive along the crystal's net spin moment.", "By Löwdin's projections in the DFT code, Ir's d orbitals hold 7.94 electrons, and dxy + dx²−y² − (dxz + dyz)/2 − dz² is +0.06, with z along the axis of Vzz. These counts move charge from anions to cations, so they compare only between sites with like neighbours, and to about 0.03 electron. A positive imbalance makes Vzz more positive, but uneven p orbitals, which aren't counted, often outweigh it.", "The isomer shift is against Ir metal, from the density at the nucleus by a straight line that is fitted to the measured shifts of 7 sites. So few sites make the known error itself unsure, and five of them are complex ions, which we calculated in salts of our own choice."]}, "run_times": {"this_property": ["r²SCAN single point with electric field gradients (12 atoms, 864 k-points, spin-polarised): 1.7 min on 16 vCPUs (Intel Xeon).", "r²SCAN single point with electric field gradients on a coarser k-mesh as a check (12 atoms, 420 k-points, spin-polarised): 64 s on 16 vCPUs (Intel Xeon).", "r²SCAN single point (12 atoms, 420 k-points, spin-polarised): 91 s on 16 vCPUs (AMD EPYC).", "Together these used 69 vCPU-minutes."]}}